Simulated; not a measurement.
{"formula": "PuH2Cl6", "space_group": "C2/c", "property": "magnetic ordering temperature, exchange couplings and magnons", "method": {"name": "r²SCAN+rVV10 fit to collinear orders' energies, with a classical Monte Carlo", "program": "The DFT code and UppASD 6.0.2", "known_error": "Our tests had too few crystals with such spins to give its error."}, "notes": ["These values belong to the calculated collinear order, which may well not be the real one, and another order would have others.", "The couplings are from the energies of collinear orders, with the relaxed crystal held. 14 runs were made, in cells of up to 36 atoms. The k-meshes have 12 to 24 points.", "The Curie–Weiss temperature is much rougher than an ordering temperature, and can have the wrong sign where couplings compete.", "With the same couplings, quantum spins S would have mean-field and Curie–Weiss temperatures (S + 1)/S times as large as these classical ones.", "The remaining notes are on the crystal's structure and ground state.", "A partly filled 5f shell has several states in r²SCAN, and a calculation can end in one that is up to 0.1 eV per atom above the lowest, with another gap and another ranking of the magnetic orders.", "r²SCAN puts the filled 5f levels of plutonium too high and the empty ones too low, so the real gap may be much wider than r²SCAN's, as it was by 1.5 to 2 eV in our tests of three dioxides.", "r²SCAN+rVV10 can choose the wrong magnetic order, or give one to a crystal that really has none."], "caution": "Some of these results are doubtful; see the notes after them.", "structure": {"cell": {"a": 12.373, "b": 11.056, "c": 6.653, "beta": 98.67}, "sites": [["Pu", "4e", 0, 0.1093, 0.25], ["H", "8f", 0.1217, 0.4643, 0.7863], ["Cl", "8f", 0.1164, 0.0731, 0.615], ["Cl", "8f", 0.1272, 0.2583, 0.1344], ["Cl", "8f", 0.1297, 0.4111, 0.6163]], "relaxed_in": "r²SCAN+rVV10", "starting_structure": "a calculated one from the Alexandria database"}, "values": {"curie_temperature_K": null}, "ground_state": {"method": "r²SCAN+rVV10", "program": "dft", "energy_above_hull_meV_per_atom": 58, "magnetic_order": "ferromagnetic", "kind_of_order_is_decided_in_this_method": false}, "notes_on_the_results": {"notes": ["Because of the f moments of Pu, none of the figures below is given as a value.", "They are fitted to E = −Σ J e·e over pairs of unit vectors, so a positive J favours parallel spins. There are 5 couplings, out to 8.3 Å, which take in those of longer bonds. Of the couplings, 2 are too small to tell from none, and taken as none. The fit misses the energies by 0.03 meV per spin, where those energies span 6.8 meV per spin. The spins are Pu 4.0 μB, by the orders' net moments. Spin–orbit coupling is left out, and the functional describes the f moments of Pu badly, so what follows may be far from the truth. One of the orders lies 0.14 meV per spin below the calculated order.", "The chief couplings in meV, each with the first atom's number of such neighbours: Pu–Pu +3.31 (2 at 4.11 Å), −0.20 (2 at 6.65 Å), −0.08 (2 at 7.27 Å).", "All of one atom's couplings add up to: Pu +6.05 meV.", "Cooled in UppASD, the model ends in another collinear order, 0.16 meV per spin below this order. That gain is 5.0% of the cooled state's energy. In that state the Pu–Pu pairs at 7.27 Å that are parallel in this order have a mean cosine of −1.00.", "In a classical Monte Carlo (UppASD) the cooled state orders at 4.9 K, against 25 K in mean field. That state isn't the collinear order that was calculated. The Curie–Weiss temperature is +23 K for these classical spins.", "The remaining notes are on the crystal's structure and ground state.", "The ground state's moments on plutonium are the spins alone, without the orbital moments that spin–orbit coupling brings. The real moments on plutonium, and their order, may be quite different, or they may vanish.", "The magnetic order is undecided, since the lowest states are too close to rank with confidence.", "The magnetic order is in doubt, since the runs that ranked the orders may have filled the orbitals differently."]}, "run_times": {"this_property": ["r²SCAN+rVV10 single point, 14 runs (spin-polarised): from 23 s (18 atoms, 24 k-points) to 4.8 min (36 atoms, 12 k-points) on 16 vCPUs, summing to 37 min.", "UppASD, classical Heisenberg Monte Carlo temperature scan with the model's ground state (2 spins and 6 couplings per cell, supercells of some thousands of spins): 22 s on 16 vCPUs (AMD EPYC).", "Together these used 10 vCPU-hours."]}}